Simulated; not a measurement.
{"formula": "MgZn4O5", "space_group": "P3m1", "property": "surface energy and band edges", "of": {"face": "(1 1 -2 1)", "terminations": ["ZnO, with MgO at 0.16 Å, ZnO at 0.32 Å and MgO at 0.48 Å beneath it as cut", "ZnO, with ZnO at 0.16 Å, ZnO at 0.32 Å, ZnO at 0.49 Å, ZnO at 0.65 Å, ZnO at 0.81 Å and MgO at 0.97 Å beneath it as cut"]}, "method": {"name": "r²SCAN on a slab", "program": "dft"}, "notes": ["The cut breaks 11.7 Zn–O (1.97 to 1.98 Å) and 2.7 Mg–O (1.96 Å) bonds per nm², for the two new faces together.", "The slab's two sides differ, so its energy and stress are their means, and any pair of numbers is in the order of the terminations.", "The slab is bare and stoichiometric. A learned potential (PET-OMat) chose its cut.", "The remaining notes are on the crystal's structure and ground state.", "The gap of an oxide of Zn, Cd, In or tetravalent Sn in r²SCAN is often half the real one."], "caution": "Some of these results are doubtful; see the notes after them.", "values": {"mean_surface_energy_J_per_m2": null, "ionisation_energy_eV": null, "electron_affinity_eV": null}, "structure": {"cell": {"a": 3.245, "c": 25.895}, "sites": [["Mg", "1a", 0, 0, 0], ["Mg", "1a", 0, 0, 0.1993], ["Zn", "1a", 0, 0, 0.3981], ["Zn", "1a", 0, 0, 0.5985], ["Zn", "1a", 0, 0, 0.799], ["Zn", "1b", "1/3", "2/3", 0.0984], ["Zn", "1b", "1/3", "2/3", 0.2978], ["Zn", "1b", "1/3", "2/3", 0.4983], ["Zn", "1b", "1/3", "2/3", 0.6988], ["Zn", "1b", "1/3", "2/3", 0.8992], ["O", "1a", 0, 0, 0.1229], ["O", "1a", 0, 0, 0.3215], ["O", "1a", 0, 0, 0.522], ["O", "1a", 0, 0, 0.7224], ["O", "1a", 0, 0, 0.9235], ["O", "1b", "1/3", "2/3", 0.0221], ["O", "1b", "1/3", "2/3", 0.2214], ["O", "1b", "1/3", "2/3", 0.4218], ["O", "1b", "1/3", "2/3", 0.6222], ["O", "1b", "1/3", "2/3", 0.8227]], "relaxed_in": "r²SCAN", "starting_structure": "a calculated one from the Materials Project", "slab": {"atoms": 220, "thickness_A": 17.8, "surface_cell": {"a": 5.62, "b": 26.1, "gamma": 83.8}}}, "ground_state": {"method": "r²SCAN", "program": "dft", "energy_above_hull_meV_per_atom": 22, "magnetic_order": "none"}, "notes_on_the_results": {"notes": ["As cut, the slab has an electric field inside, from a polar cut or from charge that passes between its sides, and it wasn't relaxed. Another termination of this face needn't have one. Such a field tilts a slab's levels, and makes its energy depend on its thickness. So its figures are unreliable, and none is given as a value."], "on_the_method": {"known_error": "None applies, since it gives no value."}}, "run_times": {"this_property": ["The learned potential PET-OMat, first guess at the structure, which DFT may not use (20 atoms): 8 s on 4 vCPUs (AMD EPYC).", "The learned potential PET-OMat, screening and relaxations of candidate slabs, 8 runs: from 7 s (at most 128 atoms) to 4.1 min (at most 200 atoms, 5 faces) on 16 vCPUs, summing to 12 min.", "r²SCAN single point, 16 runs: from 20 s (80 atoms, 4 k-points, cell with vacuum) to 7.7 min (120 atoms, 51 k-points, cell with vacuum) on 16 vCPUs (AMD EPYC), summing to 44 min.", "r²SCAN single point, 3 runs (20 atoms): from 28 s (63 k-points) to 29 s (60 k-points) on 4 vCPUs (AMD EPYC), summing to 86 s.", "r²SCAN single point, 2 runs (220 atoms, 30 k-points, cell with vacuum): 11 min each on 32 vCPUs (AMD EPYC).", "r²SCAN single point, 3 runs: from 13 s (20 atoms, 63 k-points) to 2.8 min (80 atoms, 7 k-points, cell with vacuum) on 4 vCPUs, summing to 3.8 min.", "r²SCAN single point (140 atoms, 4 k-points, cell with vacuum): 53 s on 16 vCPUs (AMD EPYC).", "r²SCAN relaxation in a fixed cell (80 atoms, 5 k-points, cell with vacuum, 4 steps): 2.5 min on 4 vCPUs (Intel Xeon 6975P-C).", "r²SCAN relaxation in a fixed cell (140 atoms, 3 k-points, cell with vacuum, 4 steps): 1.7 min on 16 vCPUs (AMD EPYC).", "r²SCAN relaxation in a fixed cell, 2 runs (cell with vacuum): 81 s (120 atoms, 5 k-points, 5 steps) and 2.1 min (220 atoms, 3 k-points, 4 steps) on 16 vCPUs (AMD EPYC).", "r²SCAN single point with band energies, 2 runs (cell with vacuum): 2.7 min (120 atoms, 7 k-points, bands at 16 k-points) and 7.5 min (220 atoms, 4 k-points, bands at 14 k-points) on 16 vCPUs (AMD EPYC).", "r²SCAN single point with band energies, 2 runs (20 atoms, bands at 1 k-point): 9 s (49 k-points) and 21 s (144 k-points) on 4 vCPUs (AMD EPYC).", "HSE06 single point (20 atoms, 144 k-points): 56 s on 16 vCPUs (Intel Xeon 6975P-C).", "HSE06 single point, 2 runs (cell with vacuum): 2.8 min (80 atoms, 4 k-points) and 6.1 min (140 atoms, 3 k-points) on 16 vCPUs (AMD EPYC).", "Together these used 34 vCPU-hours.", "These runs were for 7 cuts of its faces together."]}}